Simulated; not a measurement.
{"formula": "AgCuAl2Te4", "space_group": "I-42m", "property": "point defect", "of": {"defect": "Si on Al's site"}, "method": {"name": "r²SCAN+rVV10 supercell at one k-point, searched from several starting structures in PBEsol, corrected for its size, and set against HSE06's band edges", "program": "VASP 6.6.1, with our DFT code for the band edges and the permittivity, and pydefect 0.10.1 for the correction"}, "notes": ["Charges from +1 to −1 were calculated, in a supercell of 48 atoms whose images lie 11.4 Å apart. There, at one mean-value k-point, away from Γ, VASP relaxed nine defect structures with PBEsol, and then, with r²SCAN+rVV10, the best at each charge that the defect held. A relaxation stops, often at its first step in the second functional, once it is predicted to gain under 4 meV more in the first or 8 meV in the second, and that gain is counted. One that runs out of steps may have up to 50 meV left. The size correction (after Kumagai and Oba) uses a static permittivity of 9.5 to 10.0 by axis.", "The remaining notes are on the crystal's structure and ground state.", "r²SCAN+rVV10 puts Cu's and Ag's filled d levels too high, so such a compound's gap is typically 0.6 to 1.1 eV too narrow, and can close.", "With spin–orbit coupling a gap in r²SCAN+rVV10 is usually too narrow, so it needn't be nearer the real one than the gap without."], "caution": "Some of these results are doubtful; see the notes after them.", "structure": {"cell": {"a": 6.072, "c": 12.382}, "sites": [["Ag", "2a", 0, 0, 0], ["Cu", "2b", 0, 0, 0.5], ["Al", "4d", 0, 0.5, 0.25], ["Te", "8i", 0.2368, 0.2368, 0.3747]], "relaxed_in": "r²SCAN+rVV10", "starting_structure": "a calculated one from the Alexandria database"}, "values": {"host_band_gap_eV": 1.49, "stable_charges": [1, 0, -1], "transition_levels": [{"charges": "+1/0", "above_valence_band_eV": 0.9, "below_conduction_band_eV": 0.59}, {"charges": "0/-1", "above_valence_band_eV": 1.15, "below_conduction_band_eV": 0.34}], "formation_energy_with_fermi_level_at_valence_band_top_eV": {"+1": 0.2, "0": 1.09, "-1": 2.24}, "formation_energy_with_fermi_level_in_mid_gap_eV": 0.94, "growth_for_these_energies": {"favours_the_defect": "most", "chemical_potentials_from_elements_at_0_K_eV": {"Si": -0.02, "Al": -1.19}, "in_equilibrium_with": ["the phases into which the crystal would decompose, in its place", "solid CuAlTe₂ from the Materials Project", "solid Cu₄Si from our own calculations", "solid Si₂Te₃ from our own calculations", "solid Cu₃SiTe₄ from Alexandria"]}, "unpaired_electrons": {"+1": 0, "0": 1, "-1": 0}, "capture_of_a_carrier": {"charge_before": 0, "captures": "hole", "zero_phonon_line_eV": 0.9, "relaxation_energy_eV": 0.22, "mean_phonon_energy_meV": 23, "huang_rhys_factor": 9.5, "classical_barrier_to_nonradiative_capture_eV": 0.54, "emission_peak_if_radiative_eV": 0.68, "emission_width_at_300_K_eV": 0.26}}, "ground_state": {"method": "r²SCAN+rVV10", "program": "our DFT code", "energy_above_hull_meV_per_atom": 22, "magnetic_order": "none"}, "notes_on_the_results": {"notes": ["Aligned by the mean electrostatic potential, HSE06's valence-band top lies 0.41 eV below r²SCAN+rVV10's, and its conduction-band bottom 0.06 eV above r²SCAN+rVV10's, whose gap is 1.02 eV with the supercell's settings. These values leave out spin–orbit coupling, which narrows the ground state's gap by 0.17 eV. Unless it is said below, a deep level stays put while those edges move, so its depth changes by that edge's shift.", "At a charge of +1, it has 4 Te at 2.59 Å, where Al had 4 Te at 2.65 Å. At a charge of 0, with one unpaired electron and 56% of the atoms' spin on one Si and two Te, it has 4 Te at 2.67 Å, where Al had 4 Te at 2.65 Å. At a charge of −1, it has 3 Te at 2.72 to 2.74 Å, 1 Cu at 2.86 Å, 1 Ag at 2.91 Å and 1 Al at 2.95 Å, where Al had 4 Te at 2.65 Å (of which 1 Te is now 4.41 Å away), and lies 2.0 Å off the site.", "These energies put the crystal 22 meV per atom above its competing phases of other formulas, which is within the functional's error, so it is taken as level with them, which narrows the chemical potentials' range or fixes them.", "At a charge of 0 the defect can capture a hole from the valence-band top, which frees 0.90 eV. The atoms then move, by 2.7 amu^½ Å in mass-weighted distance, and give 0.22 eV to phonons, so the emission peaks at 0.68 eV. Of that relaxation, 0.03 eV is the correction for the cell's size, mostly for the ions' polarisation beyond it. The motion and its forces are only those within the cell. By the forces that set off that motion, the phonons' mean energy is 23 meV, and so the Huang–Rhys factor is 9.5. That makes the band 0.17 eV wide at half its height in the cold, and 0.26 eV at 300 K. The two states' parabolas cross 0.54 eV up, which is the classical barrier to capture without light. Any error in HSE06's gap passes into these energies. Stiff modes rule the phonons' mean energy, so the Huang–Rhys factor is a lower bound. In our tests in GaN, this method's emission peaks were 0.15 to 0.9 eV too low.", "These further numbers aren't settled. At a charge of 0 the search for a trapped electron found one that is bound by 0.76 eV, but only 20% of it lies on its leading atom. The distortion that traps the electron costs 0.23 eV, so that its light would peak at 0.50 eV.", "At a charge of −1 it has moved so far that it is really an interstitial beside a vacancy. Only the nearest neighbours are listed, so longer bonds may be left out."], "on_the_method": {"known_error": "Twenty donors' levels were 0.15 eV from measured ones on average, but the seven deeper than 0.1 eV were 0.4 off and the worst 1.4; formation energies were 0.5 eV off for Schottky and Frenkel pairs, nearly all in halides, and a like calculation of neutral oxygen vacancies was 0.8 eV off."}}, "run_times": {"this_property": ["Our DFT code, r²SCAN single point, 2 runs (8 atoms): 7 s (36 k-points) and 14 s (200 k-points) on 4 vCPUs (AMD EPYC).", "Our DFT code, r²SCAN single point with band energies, 2 runs (8 atoms, 36 k-points): 10 s (bands at 14 k-points) and 15 s (bands at 49 k-points) on 4 vCPUs (AMD EPYC).", "Our DFT code, HSE06 single point with band energies (8 atoms, 75 k-points, bands at 3 k-points): 83 s on 16 vCPUs (AMD EPYC).", "Our DFT code, r²SCAN single point with band energies (8 atoms, 75 k-points, bands at 4 k-points): 8 s on 4 vCPUs (AMD EPYC).", "Our DFT code, r²SCAN DFPT Γ-point phonons, permittivity and Born charges with their ground state (8 atoms, 5×5×5 k-mesh, 9×9×9 k-mesh for the density and further k-points of its own for the field's response): 2.0 min on 16 vCPUs (AMD EPYC).", "pydefect, finite-size charge corrections, 13 runs: 2 to 3 s each on 4 vCPUs (AMD EPYC), summing to 30 s.", "Its runs, timed or not, include those on the perfect crystal, and any on an element, but not those behind its hull of competing phases."]}}